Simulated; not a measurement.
{"formula": "HgSb2", "space_group": "I4_1/amd", "property": "Bader charges", "method": {"name": "r²SCAN+rVV10, with Bader's analysis of the density", "program": "our DFT code", "known_error": "In our tests on over 100 crystals, our DFT code's and VASP's mean charges of an element differed by 0.01 e in the median, and by about 0.3 e at most, in perchlorates, where our DFT code's match a calculation with all the electrons."}, "notes": ["A Bader charge is not an oxidation state: in a salt it's usually smaller, and in an alloy it also counts how the atoms share the space.", "Our own script averages the atoms' charges, and gives any maximum of the density on a bond between two like atoms of a non-metal or metalloid to those atoms.", "Electrons between the atoms, as in an electride, count as an atom's unless the density has a maximum there.", "The values leave out spin–orbit coupling."], "caution": "The crystal's structure or ground state is in some doubt; see the notes after the results.", "structure": {"origin_choice": 2, "cell": {"a": 5.834, "c": 9.419}, "sites": [["Hg", "4a", 0, 0.75, 0.125], ["Sb", "8e", 0, 0.25, 0.2152]], "relaxed_in": "r²SCAN+rVV10", "starting_structure": "a calculated one from the Alexandria database"}, "values": {"mean_charges_e": {"Hg": -0.11, "Sb": 0.05}, "mean_basin_volumes_Å3": {"Hg": 25.7, "Sb": 27.2}}, "ground_state": {"method": "r²SCAN+rVV10", "program": "our DFT code", "energy_above_hull_meV_per_atom": 129, "magnetic_order": "none"}, "notes_on_the_results": {"notes": ["The remaining notes are on the crystal's structure and ground state.", "Another structure of this formula, one from Alexandria in space group P-3m1, lies 87 meV per atom below the crystal."]}, "run_times": {"this_property": ["Our DFT code, r²SCAN+rVV10 single point with Bader charges (6 atoms, 600 k-points): 25 s on 4 vCPUs (Intel Xeon)."]}}